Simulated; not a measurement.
{"formula": "Y8BSe4S3", "space_group": "R-3m", "property": "electric field gradients and quadrupole couplings", "method": {"name": "r²SCAN", "program": "dft", "known_error": "In our tests on 74 crystals, 83 quadrupole couplings of various elements lay typically 10% from the measured ones, and within 25% four times in five, though small ones can be far off."}, "notes": ["The gradients are for atoms at rest. Vzz is the tensor's principal value of largest size. A coupling is the size of eQVzz/h, for the isotope's tabulated quadrupole moment Q (Stone, IAEA, INDC(NDS)-0833, 2021). A site's number counts its element's sites in the structure's order."], "structure": {"cell": {"a": 7.921, "c": 19.849}, "sites": [["Y", "6c", 0, 0, 0.2571], ["Y", "18h", 0.1563, 0.8437, 0.0733], ["B", "3a", 0, 0, 0], ["Se", "3b", 0, 0, 0.5], ["Se", "9d", 0.5, 0, 0.5], ["S", "9e", 0.5, 0, 0]], "relaxed_in": "r²SCAN", "starting_structure": "a calculated one from the Alexandria database"}, "values": {"sites": {"Y1": {"Vzz_1e21_V_per_m2": 0.36, "asymmetry": 0.0}, "Y2": {"Vzz_1e21_V_per_m2": -5.31, "asymmetry": 0.01}, "B": {"Vzz_1e21_V_per_m2": -0.05, "asymmetry": 0.0, "Vzz_axis": "along c", "isotope": "11B", "quadrupole_coupling_size_MHz": 0.051, "highest_NQR_line_MHz": 0.025}, "Se1": {"Vzz_1e21_V_per_m2": 2.33, "asymmetry": 0.0}, "Se2": {"Vzz_1e21_V_per_m2": 2.82, "asymmetry": 0.63}, "S": {"Vzz_1e21_V_per_m2": 0.69, "asymmetry": 0.2, "isotope": "33S", "quadrupole_coupling_size_MHz": 1.16, "highest_NQR_line_MHz": 0.584}}}, "ground_state": {"method": "r²SCAN", "program": "dft", "energy_above_hull_meV_per_atom": 0, "magnetic_order": "none"}, "notes_on_the_results": {"notes": ["By Löwdin's projections, B's p orbital along the axis of Vzz holds 0.96 electrons, and the two across it 0.95 each on average. These counts move charge from anions to cations, so they compare only between sites with like neighbours, and to about 0.03 electron. In our tests an imbalance of under 0.2 electron followed the gradient poorly.", "At Y1, Y2, Se1, Se2 and S, a coarser mesh of k-points may change the gradient by up to a quarter, or by 0.04 × 10²¹ V/m² where it is small."]}, "run_times": {"this_property": ["r²SCAN single point with electric field gradients, 2 runs (16 atoms): 10 s (320 k-points) and 13 s (8×8×8 k-mesh) on 16 vCPUs (AMD EPYC).", "r²SCAN single point (16 atoms, 700 k-points): 25 s on 16 vCPUs (AMD EPYC).", "Together these used 13 vCPU-minutes."]}}